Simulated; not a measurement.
{"formula": "CuI", "space_group": "F-43m", "property": "the elastic constants, and the bulk, shear and Young's moduli", "method": {"name": "small strains, starting from the crystal as relaxed in PBEsol", "program": "our DFT code", "run_in": "PBEsol", "as_run": ["Our DFT code strained the relaxed crystal, in PBEsol."], "in_general": "The cell is strained slightly along each independent direction, its atoms are relaxed, and the elastic constants are read from the stresses, in the ground state's own method and magnetic order. The moduli are Hill's means for a dense polycrystal at 0 K. They say how a perfect crystal gives at first, and nothing of when it yields or breaks. Our DFT code, VASP or ABINIT gives the forces and stresses, and our own scripts fit the constants to them. Outside our DFT code they also relax the atoms, and they correct VASP's stress for its cutoff."}, "notes": ["Our DFT code strained the relaxed crystal, in PBEsol."], "values": {"bulk_modulus_in_GPa": 49, "shear_modulus_in_GPa": 17, "Young's_modulus_in_GPa": 45}, "structure": {"cell": {"a": 5.94}, "sites": [["Cu", "4a", 0, 0, 0], ["I", "4c", 0.25, 0.25, 0.25]], "relaxed_in": "PBEsol", "starting_structure": "a measured one from the Crystallography Open Database"}, "notes_on_the_results": {"notes": ["Elastic constants in GPa (atoms relaxed under strains of about 1%): C₁₁ = 62.3, C₁₂ = 42.8, C₄₄ = 24.1.", "A polycrystal, by Hill's mean: bulk modulus 49.3 GPa, shear modulus 16.7 GPa, Young's modulus 45.1 GPa, Poisson's ratio 0.35."]}, "run_times": {"this_calculation": ["Our DFT code, PBEsol relaxation in a fixed cell for the elastic constants, 2 runs (2 atoms, 7×7×7 k-mesh, 3 steps): 6 s each on 4 vCPUs (Intel Xeon)."]}}